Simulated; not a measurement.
{"molecule": "ScCl2I", "what": "How dichloroiodoscandium ionises, takes up an electron and breaks into ions, in the gas", "formula": "Cl2ISc", "about": "Each species is calculated as one molecule in vacuum, in its lowest form found. Molecules are chosen to fill series, and some have never been made.", "series": ["The ions of MCl2I, in the gas", "The ions of ScCl2X, in the gas", "The ions of ScCl₃₋ₙIₙ, in the gas", "Ions by the loss of Cl from MCl2I, in the gas", "Ions by the loss of Cl from ScCl2X, in the gas", "Ions by the loss of I from MCl2I, in the gas", "Ions by the loss of X from ScCl2X, in the gas"], "method": {"program": "PySCF 2.15.1, with density fitting. Our own code converges most of its orbitals, by direct minimisation, moves the atoms, and does some of its sums in a faster order.", "structures": "Relaxed in ωB97X-D3(BJ) and def2-TZVP (def2-SVP on C and H past 12 atoms), with core potentials beyond Kr, and with diffuse s and p functions for an anion. Differences of its forces gave the harmonic vibrations. Hirshfeld's charges and spins rest on spherical, spin-restricted Hartree–Fock atoms in their ground configurations, with fractional fillings.", "search": "A neutral's shapes, conformers and spins were searched with the learned potential OrbMol-v2, and then with DFT. Each ion was relaxed in its likely spins, first in def2-SVP, from the neutral's structure, from forms that the potential proposed and, with up to 8 atoms, from stretched and bent ones. It's the lowest form that any start reached, even if its bonds changed. Other isomers weren't searched for, and may lie lower.", "energies": "Differences of single points on those structures, with all electrons and scalar relativity (X2C), in x2c-TZVPPall with diffuse s, p and d functions (on H, x2c-TZVPall with a diffuse s). Each electronic state is the lowest found in ωB97X-D3(BJ), and the other methods start from it. Open shells are unrestricted, and so is a singlet where that was found to lower it. The main method is ωB97M-V, whose VV10 term is added after convergence, and B2GP-PLYP is a double hybrid. Each species has the spin that is lowest in ωB97M-V, unless all three other functionals put another lower. PBE0, and r²SCAN more so, tend to spread a hole or an extra electron too widely, which makes such ions too stable. An anion counts only if it holds its electron, in ωB97M-V and at its own structure, since the energy of one that doesn't depends on the basis.", "CCSD(T)": "On BHandHLYP's determinant of the same state, in x2c-QZVPPall with diffuse s to f functions (on H, x2c-TZVPPall with diffuse s and p). The empty orbitals are cut to the natural ones with fillings over about 10⁻⁴, and MP2 adds the rest. The valence is correlated, with the outer core of groups 1 to 12 and the filled d shell of groups 13 and 14. It isn't extrapolated to a complete basis.", "shared_terms": "Every method's value includes the same spin–orbit shift, from two-component X2C with Boettger's screening, in a split-valence basis, with 30% exact and 70% non-collinear Slater exchange, whose spin part is scaled where a transition metal's spin would otherwise change. In tests that scaling itself lowered a state by up to 0.14 eV (2% of an ionisation energy), and which states had it isn't recorded. The shift can also miss much of a degenerate level's lowering, which matters most in small radicals of heavy metals. Adiabatic values and thresholds are for 0 K, with the same unscaled zero-point energies. Vertical ones have none. An affinity is positive where the anion lies below the neutral.", "neutrals_whose_search_was_refined_in_PBE0-D3(BJ)_in_dft": ["ScCl2I", "ScCl2"]}, "checks_against_measurements": ["On 24 measured vertical ionisation energies of transition metals' compounds (d⁰ and d¹⁰ halides and oxides, metallocenes and two carbonyls), ωB97M-V is off by a mean of 0.22 eV (2.3%), which passes the limit of 5% that was set beforehand, as do its trends. It had no case like this one, so this counts as unchecked.", "On 23 measured adiabatic ionisation energies of transition metals' compounds (small oxides, carbonyls, Cp compounds and three monofluorides), ωB97M-V is off by a mean of 0.22 eV (2.9%), which passes the limit of 5% that was set beforehand, as do its trends. It had no case like this one, so this counts as unchecked.", "On 36 measured adiabatic electron affinities of transition metals' compounds (mostly oxides and carbonyls, with only two halides), ωB97M-V is off by a mean of 0.20 eV (9.8%), which passes the limit of 12% that was set beforehand, as do its trends. It had no case like this one, so this counts as unchecked.", "On 14 measured vertical detachment energies (two thirds of them of metal halides' closed-shell anions), ωB97M-V is off by a mean of 0.13 eV (2.7%), but that is too few to judge. It gave no value for 1 more. Its mean signed error is -2.0%, and its largest is 0.22 eV. Its differences between related molecules are 17% off, and 5 of the 5 that are clearly not zero have the right sign. The other methods' mean errors are PBE0-D3(BJ) 11.1% on 14, r²SCAN-D4 15.0% on 14, B2GP-PLYP-D3(BJ) 5.4% on 14, CCSD(T) 1.2% on 14.", "On 16 measured thresholds of dissociative ionisation (of halomethanes, three hydrides and three carbonyls), ωB97M-V is off by a mean of 0.25 eV (2.1%), which passes the limit of 3% that was set beforehand, as do its trends. It had no case like this one, so this counts as unchecked.", "Vertical affinities and the other thresholds have no check of their own."], "check_of_the_search": "120 of these molecules, of up to 25 atoms, were drawn at random and calculated again from other starts, with twice the search. Of 63 main-group ones, 59 kept their ionisation energies and adiabatic affinity within 0.05 eV (about 0.5% of an ionisation energy), and in 1 a value changed by over 0.2 eV or only one search found the ion. Of 57 with a transition metal, 54 kept their ionisation energies and adiabatic affinity within 0.05 eV (about 0.5% of an ionisation energy), and in none a value changed by over 0.2 eV or only one search found the ion.", "check_in_a_second_code": "Psi4 1.11 repeated ωB97M-V's single points for 56 small molecules drawn at random, from its own first guess and with no search for the electronic state. Of 99 adiabatic ionisation energies and affinities, 88 agree within 0.02 eV (about 0.2% of an ionisation energy, or 1% of an affinity), and 9 differ by over 0.1 eV. In 8 of those Psi4's total energies are the higher, as they would be if it stopped in a higher state. The median difference is 0.3 meV. ", "doubts": ["ωB97X-D3(BJ)'s bonds from iodine to heavy atoms are often 1 to 2% shorter than PBE0-D3(BJ)'s, and probably too short and stiff. We estimate that this lowers every method's vertical affinity and detachment energy by about 0.05 eV for each iodine, and by up to 0.3 eV (10 to 17%) in SnI4.", "Some of these results are doubtful; see the notes after them."], "ionisation": {"vertical_ionisation_energy": {"eV": {"ωB97M-V": 9.97, "PBE0-D3(BJ)": 9.92, "r²SCAN-D4": 9.8, "B2GP-PLYP-D3(BJ)": 9.99, "CCSD(T)": 10.05}, "agreement": "They agree on its sign, and span 0.25 eV (3% of ωB97M-V's).", "of_which_eV": {"spin–orbit": -0.21}}, "adiabatic_ionisation_energy": {"eV": {"ωB97M-V": 9.65, "PBE0-D3(BJ)": 9.59, "r²SCAN-D4": 9.54, "B2GP-PLYP-D3(BJ)": 9.69, "CCSD(T)": 9.77}, "agreement": "They agree on its sign, and span 0.23 eV (2% of ωB97M-V's).", "of_which_eV": {"zero-point": 0.0, "spin–orbit": -0.12}}, "the_ion's_relaxation_from_the_neutral's_structure_in_ωB97M-V_eV": -0.41, "the_orbital_that_is_emptied_in_ωB97M-V": {"percent_on": {"I 5p": 90, "Cl 3p": 5, "Sc 3d": 4}, "rms_radius_Å": 1.7, "without_that_electron_it_is_a": "doublet"}}, "attachment": {"vertical_electron_affinity": {"eV": {"ωB97M-V": 1.79, "PBE0-D3(BJ)": 1.75, "r²SCAN-D4": 1.72, "B2GP-PLYP-D3(BJ)": 1.64, "CCSD(T)": 1.65}, "agreement": "They agree on its sign, and span 0.15 eV (8% of ωB97M-V's).", "of_which_eV": {"spin–orbit": -0.01}}, "adiabatic_electron_affinity": {"eV": {"ωB97M-V": 2.11, "PBE0-D3(BJ)": 2.01, "r²SCAN-D4": 1.98, "B2GP-PLYP-D3(BJ)": 1.92, "CCSD(T)": 1.91}, "agreement": "They agree on its sign, and span 0.20 eV (9% of ωB97M-V's).", "of_which_eV": {"zero-point": 0.02, "spin–orbit": -0.01}}, "anion's_vertical_detachment_energy": {"eV": {"ωB97M-V": 2.33, "PBE0-D3(BJ)": 2.24, "r²SCAN-D4": 2.17, "B2GP-PLYP-D3(BJ)": 2.13, "CCSD(T)": 2.14}, "agreement": "They agree on its sign, and span 0.20 eV (9% of ωB97M-V's).", "of_which_eV": {"spin–orbit": -0.01}}, "the_ion's_relaxation_from_the_neutral's_structure_in_ωB97M-V_eV": -0.31, "the_extra_electron's_orbital_in_the_relaxed_anion_in_ωB97M-V": {"percent_on": {"Sc 3d": 60, "Sc 4s": 21, "beyond the free atoms' filled and partly filled shells": 19}, "rms_radius_Å": 1.5, "without_that_electron_it_is_a": "singlet"}}, "breaking": {"a_threshold_is": "The least energy that an electron has to bring, for two parts at rest in their lowest forms. An ion can appear later than that, since no barrier or rate of breaking is calculated, and attachment happens only at the molecule's resonances, which aren't calculated either. A negative threshold means that the step gives out energy. To break a bond into neutrals or an ion pair, an electron usually has to excite the molecule first, which can take several eV more than the energy given. Only the breaks that are listed were calculated, and another, such as one within a ligand or the loss of H2 or HX, may need less.", "breaks": [{"parts": [{"species": "ScClI", "name": "chloroiodoscandium", "spins": {"ScClI": "doublet", "ScClI⁺": "singlet", "ScClI⁻": "singlet"}, "in_ωB97M-V_eV": {"adiabatic ionisation energy": 7.2, "adiabatic electron affinity": 1.63}}, {"species": "Cl", "name": "chlorine atom", "spins": {"Cl": "doublet", "Cl⁺": "triplet", "Cl⁻": "singlet"}, "in_ωB97M-V_eV": {"adiabatic ionisation energy": 12.99, "adiabatic electron affinity": 3.59}}], "thresholds": [{"bond dissociation energy at 0 K": "ScCl2I → ScClI + Cl", "eV": {"ωB97M-V": 4.98, "PBE0-D3(BJ)": 5.1, "r²SCAN-D4": 5.2, "B2GP-PLYP-D3(BJ)": 5.22, "CCSD(T)": 5.35}, "agreement": "They agree on its sign, and span 0.37 eV (7% of ωB97M-V's).", "of_which_eV": {"zero-point": -0.04, "spin–orbit": -0.04}}, {"dissociative ionisation": "e⁻ + ScCl2I → ScClI⁺ + Cl + 2 e⁻", "eV": {"ωB97M-V": 12.17, "PBE0-D3(BJ)": 12.09, "r²SCAN-D4": 12.09, "B2GP-PLYP-D3(BJ)": 12.17, "CCSD(T)": 12.24}, "agreement": "They agree on its sign, and span 0.15 eV (1% of ωB97M-V's).", "of_which_eV": {"zero-point": -0.03, "spin–orbit": -0.05}, "dissociation_energy_of_ScCl2I⁺_into_these_in_ωB97M-V_eV": 2.53}, {"dissociative ionisation": "e⁻ + ScCl2I → ScClI + Cl⁺ + 2 e⁻", "eV": {"ωB97M-V": 17.96, "PBE0-D3(BJ)": 18.08, "r²SCAN-D4": 18.23, "B2GP-PLYP-D3(BJ)": 18.11, "CCSD(T)": 18.25}, "agreement": "They agree on its sign, and span 0.29 eV (2% of ωB97M-V's).", "of_which_eV": {"zero-point": -0.04, "spin–orbit": -0.01}, "dissociation_energy_of_ScCl2I⁺_into_these_in_ωB97M-V_eV": 8.32}, {"dissociative attachment": "e⁻ + ScCl2I → ScClI⁻ + Cl", "eV": {"ωB97M-V": 3.35, "PBE0-D3(BJ)": 3.55, "r²SCAN-D4": 3.68, "B2GP-PLYP-D3(BJ)": 3.63, "CCSD(T)": 3.57}, "agreement": "They agree on its sign, and span 0.33 eV (10% of ωB97M-V's).", "of_which_eV": {"zero-point": -0.05, "spin–orbit": -0.03}, "dissociation_energy_of_ScCl2I⁻_into_these_in_ωB97M-V_eV": 5.47}, {"dissociative attachment": "e⁻ + ScCl2I → ScClI + Cl⁻", "eV": {"ωB97M-V": 1.39, "PBE0-D3(BJ)": 1.58, "r²SCAN-D4": 1.63, "B2GP-PLYP-D3(BJ)": 1.71, "CCSD(T)": 1.83}, "agreement": "They agree on its sign, and span 0.44 eV (32% of ωB97M-V's).", "of_which_eV": {"zero-point": -0.04, "spin–orbit": 0.0}, "dissociation_energy_of_ScCl2I⁻_into_these_in_ωB97M-V_eV": 3.51}, {"ion pair": "e⁻ + ScCl2I → ScClI⁺ + Cl⁻ + e⁻", "eV": {"ωB97M-V": 8.59, "PBE0-D3(BJ)": 8.57, "r²SCAN-D4": 8.52, "B2GP-PLYP-D3(BJ)": 8.66, "CCSD(T)": 8.72}, "agreement": "They agree on its sign, and span 0.20 eV (2% of ωB97M-V's).", "of_which_eV": {"zero-point": -0.03, "spin–orbit": -0.01}}]}, {"parts": [{"species": "ScCl2", "name": "scandium dichloride", "spins": {"ScCl2": "doublet", "ScCl2⁺": "singlet", "ScCl2⁻": "singlet"}, "in_ωB97M-V_eV": {"adiabatic ionisation energy": 7.17, "adiabatic electron affinity": 1.57}}, {"species": "I", "name": "iodine atom", "spins": {"I": "doublet", "I⁺": "triplet", "I⁻": "singlet"}, "in_ωB97M-V_eV": {"adiabatic ionisation energy": 10.32, "adiabatic electron affinity": 2.92}}], "thresholds": [{"bond dissociation energy at 0 K": "ScCl2I → ScCl2 + I", "eV": {"ωB97M-V": 3.51, "PBE0-D3(BJ)": 3.77, "r²SCAN-D4": 3.81, "B2GP-PLYP-D3(BJ)": 3.9, "CCSD(T)": 3.93}, "agreement": "They agree on its sign, and span 0.42 eV (12% of ωB97M-V's).", "of_which_eV": {"zero-point": -0.03, "spin–orbit": -0.29}}, {"dissociative ionisation": "e⁻ + ScCl2I → ScCl2⁺ + I + 2 e⁻", "eV": {"ωB97M-V": 10.68, "PBE0-D3(BJ)": 10.78, "r²SCAN-D4": 10.75, "B2GP-PLYP-D3(BJ)": 10.92, "CCSD(T)": 10.85}, "agreement": "They agree on its sign, and span 0.24 eV (2% of ωB97M-V's).", "of_which_eV": {"zero-point": -0.02, "spin–orbit": -0.29}, "dissociation_energy_of_ScCl2I⁺_into_these_in_ωB97M-V_eV": 1.04}, {"dissociative ionisation": "e⁻ + ScCl2I → ScCl2 + I⁺ + 2 e⁻", "eV": {"ωB97M-V": 13.84, "PBE0-D3(BJ)": 14.13, "r²SCAN-D4": 14.19, "B2GP-PLYP-D3(BJ)": 14.17, "CCSD(T)": 14.19}, "agreement": "They agree on its sign, and span 0.35 eV (3% of ωB97M-V's).", "of_which_eV": {"zero-point": -0.03, "spin–orbit": -0.5}, "dissociation_energy_of_ScCl2I⁺_into_these_in_ωB97M-V_eV": 4.19}, {"dissociative attachment": "e⁻ + ScCl2I → ScCl2⁻ + I", "eV": {"ωB97M-V": 1.94, "PBE0-D3(BJ)": 2.27, "r²SCAN-D4": 2.37, "B2GP-PLYP-D3(BJ)": 2.28, "CCSD(T)": 2.17}, "agreement": "They agree on its sign, and span 0.43 eV (22% of ωB97M-V's).", "of_which_eV": {"zero-point": -0.04, "spin–orbit": -0.29}, "dissociation_energy_of_ScCl2I⁻_into_these_in_ωB97M-V_eV": 4.06}, {"dissociative attachment": "e⁻ + ScCl2I → ScCl2 + I⁻", "eV": {"ωB97M-V": 0.59, "PBE0-D3(BJ)": 0.8, "r²SCAN-D4": 0.8, "B2GP-PLYP-D3(BJ)": 0.99, "CCSD(T)": 0.99}, "agreement": "They agree on its sign, and span 0.40 eV (68% of ωB97M-V's).", "of_which_eV": {"zero-point": -0.03, "spin–orbit": 0.02}, "dissociation_energy_of_ScCl2I⁻_into_these_in_ωB97M-V_eV": 2.7}, {"ion pair": "e⁻ + ScCl2I → ScCl2⁺ + I⁻ + e⁻", "eV": {"ωB97M-V": 7.76, "PBE0-D3(BJ)": 7.81, "r²SCAN-D4": 7.74, "B2GP-PLYP-D3(BJ)": 8.0, "CCSD(T)": 7.91}, "agreement": "They agree on its sign, and span 0.26 eV (3% of ωB97M-V's).", "of_which_eV": {"zero-point": -0.02, "spin–orbit": 0.02}}]}], "notes": ["In ωB97M-V the lowest dissociative ionisation here is e⁻ + ScCl2I → ScCl2⁺ + I + 2 e⁻, at 10.68 eV. It's the lowest in the other methods too.", "In ωB97M-V the lowest dissociative attachment here is e⁻ + ScCl2I → ScCl2 + I⁻, at 0.59 eV. It's the lowest in the other methods too."]}, "structures": [{"species": "ScCl2I", "spin": "singlet", "in_ωB97X-D3(BJ)": {"parts": [{"part": "Sc", "count": 1, "Hirshfeld_charge_e": 0.62}, {"part": "Cl", "count": 2, "distances_Å": {"Sc–Cl": 2.263}, "Hirshfeld_charge_e": -0.23}, {"part": "I", "count": 1, "distances_Å": {"Sc–I": 2.611}, "Hirshfeld_charge_e": -0.16}], "angles_degrees": {"Cl–Sc–Cl": [120], "Cl–Sc–I": [120]}, "zero_point_energy_eV": 0.088, "harmonic_wavenumbers_cm⁻¹": "66 69 83 264 443 492", "atoms_Å": "Sc 0.000 0.000 0.000; Cl 1.048 -1.324 -1.506; Cl -0.008 2.243 -0.295; I -1.204 -1.052 2.065"}}, {"species": "ScCl2I⁺", "spin": "doublet", "⟨S²⟩_in_ωB97M-V": 0.76, "starts_relaxed": {"by the learned potential": 20, "by DFT": 9}, "in_ωB97X-D3(BJ)": {"parts": [{"part": "Sc", "count": 1, "Hirshfeld_charge_e": 0.83, "Hirshfeld_spin": 0.01}, {"part": "Cl", "count": 1, "distances_Å": {"Sc–Cl": 2.249}, "Hirshfeld_charge_e": -0.08, "Hirshfeld_spin": 0.17}, {"part": "Cl", "count": 1, "distances_Å": {"Sc–Cl": 2.198}, "Hirshfeld_charge_e": -0.11, "Hirshfeld_spin": 0.0}, {"part": "I", "count": 1, "distances_Å": {"Sc–I": 2.747}, "Hirshfeld_charge_e": 0.36, "Hirshfeld_spin": 0.82}], "angles_degrees": {"Cl–Sc–Cl": [122], "Cl–Sc–I": [77, 117]}, "zero_point_energy_eV": 0.087, "harmonic_wavenumbers_cm⁻¹": "45 75 79 234 437 527", "atoms_Å": "Sc 0.000 0.000 0.000; Cl -2.070 -0.742 0.472; Cl 0.623 2.053 0.474; I 0.455 -1.917 1.915"}}, {"species": "ScCl2I⁻", "spin": "doublet", "⟨S²⟩_in_ωB97M-V": 0.75, "starts_relaxed": {"by the learned potential": 20, "by DFT": 8}, "in_ωB97X-D3(BJ)": {"parts": [{"part": "Sc", "count": 1, "Hirshfeld_charge_e": 0.16, "Hirshfeld_spin": 0.95}, {"part": "Cl", "count": 2, "distances_Å": {"Sc–Cl": 2.387}, "Hirshfeld_charge_e": -0.39, "Hirshfeld_spin": 0.01}, {"part": "I", "count": 1, "distances_Å": {"Sc–I": 2.75}, "Hirshfeld_charge_e": -0.39, "Hirshfeld_spin": 0.02}], "angles_degrees": {"Cl–Sc–Cl": [120], "Cl–Sc–I": [120]}, "zero_point_energy_eV": 0.071, "harmonic_wavenumbers_cm⁻¹": "60 74 77 201 344 387", "atoms_Å": "Sc 0.000 0.000 0.000; Cl 1.302 -1.316 -1.508; Cl -0.145 2.363 -0.311; I -1.327 -1.192 2.093"}}], "notes_on_the_results": {"doubts": ["ωB97M-V is 0.43 eV from CCSD(T) for e⁻ + ScCl2I → ScClI + Cl⁻ (and over 0.35 eV for 3 more thresholds), so the main value is unsure.", "The spin–orbit shift, which is only rough for a transition metal's ions, is 0.50 eV for e⁻ + ScCl2I → ScCl2 + I⁺ + 2 e⁻.", "In the reference determinant of CCSD(T), ScClI⁻ is a mixture of spins (⟨S²⟩ is 0.45, against 0.00 for a pure singlet), which makes CCSD(T) and B2GP-PLYP-D3(BJ) less sure.", "In the reference determinant of CCSD(T), ScCl2⁻ is a mixture of spins (⟨S²⟩ is 0.34, against 0.00 for a pure singlet), which makes CCSD(T) less sure."]}, "run_times": ["ωB97X-D3(BJ) relaxations of a neutral species, with its vibrations, and its single points in four functionals and with spin–orbit coupling, and its ions at that structure, its Hartree–Fock orbitals and its dipole in small fields, in PySCF, 5 runs (1 to 4 atoms): 20 to 540 s each on 4 vCPUs (AMD EPYC).", "CCSD(T) in a quadruple-zeta basis, in PySCF, 12 runs (3 to 4 atoms): 37 to 900 s each on 8 vCPUs (AMD EPYC, Intel Xeon).", "search over the ions' shapes, conformers and spins, with the learned potential OrbMol-v2, 3 runs (3 to 4 atoms): 16 to 20 s each on 4 vCPUs (AMD EPYC, Intel Xeon).", "ωB97X-D3(BJ) relaxations of a cation, with its vibrations, and its single points in four functionals and with spin–orbit coupling, in PySCF, 5 runs (1 to 4 atoms): 14 to 897 s each on 4 vCPUs (AMD EPYC).", "ωB97X-D3(BJ) relaxations of an anion, with its vibrations, and its single points in four functionals and with spin–orbit coupling, in PySCF, 5 runs (1 to 4 atoms): 13 to 766 s each on 4 vCPUs (AMD EPYC).", "search over shapes, conformers and spins, with the learned potential OrbMol-v2 (3 atoms): 13 s on 4 vCPUs (AMD EPYC).", "CCSD(T) in a quadruple-zeta basis, in PySCF, 6 runs (1 atoms): 6 to 45 s each on 4 vCPUs (AMD EPYC)."]}